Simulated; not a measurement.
{"formula": "NH4CdBr3", "space_group": "Pnma", "property": "phonon spectrum", "method": {"name": "harmonic phonons by finite displacements in r²SCAN+rVV10", "program": "Our DFT code for the forces and phonopy 4.13 for the interpolation, with our own scripts for the force constants and sums", "known_error": "In our tests of r²SCAN, 11 of 136 crystals with a measured structure had an imaginary mode, and in 7 crystals whose lowest mode was at 20i to 73i cm⁻¹, VASP's lay within 9 cm⁻¹ of it."}, "notes": ["The force constants are from frozen waves at 8 distinct wavevectors, on a superlattice that is at least 8 Å across.", "The LO–TO splitting is from Born charges and ε∞ found by perturbation theory in our DFT code with r²SCAN.", "The optical frequencies at Γ are without the shift of the longitudinal modes.", "The zone's boundary is listed only where a wave doubles the cell.", "The dispersion's lines are in the reciprocal axes of the conventional cell, and run from Γ up to the wave that doubles the primitive cell. A point with * is interpolated, which is least sure for the lowest branches, and can make a real mode imaginary. At ζ = 0 the longitudinal modes have their shift for that direction. On a superlattice under 10 Å across, a low mode with * can be off by half or more, as one was in our test of HfVGe. Only the lowest and the highest modes are listed, and … stands for the rest.", "A negative frequency is an imaginary one.", "Wavevectors q are in the reciprocal axes of the conventional cell.", "The remaining notes are on the crystal's structure and ground state.", "The gap in r²SCAN+rVV10 is typically 20 to 30% too narrow, by our tests."], "caution": "Some of these results are doubtful; see the notes after them.", "structure": {"cell": {"a": 9.53, "b": 4.134, "c": 15.418}, "sites": [["N", "4c", 0.0512, 0.25, 0.1743], ["H", "4c", 0.0801, 0.25, 0.1104], ["H", "4c", 0.1381, 0.25, 0.2134], ["H", "8d", -0.011, 0.0517, 0.1868], ["Cd", "4c", 0.3372, 0.25, 0.9443], ["Br", "4c", 0.2198, 0.25, 0.7854], ["Br", "4c", 0.3321, 0.25, 0.5055], ["Br", "4c", 0.475, 0.25, 0.1047]], "relaxed_in": "r²SCAN+rVV10", "starting_structure": "a calculated one from the Materials Project"}, "values": {"has_imaginary_modes": true, "most_imaginary_frequency_cm-1": -160, "most_imaginary_at": "q = (0, 0, 1/2)", "highest_frequency_cm-1": 3443, "optical_frequencies_at_gamma_cm-1": [-159, -159, -150, -146, 26, 28, 40, 40, 42, 43, 48, 48, 48, 52, 56, 63, 67, 70, 70, 70, 72, 73, 73, 76, 78, 78, 80, 85, 90, 93, 97, 103, 107, 107, 108, 111, 111, 112, 112, 122, 123, 125, 131, 132, 140, 140, 140, 144, 147, 150, 156, 156, 161, 161, 168, 179, 180, 181, 182, 183, 183, 188, 192, 199, 206, 210, 211, 215, 217, 1349, 1349, 1357, 1357, 1453, 1456, 1460, 1460, 1461, 1461, 1465, 1467, 1645, 1645, 1648, 1649, 1702, 1702, 1708, 1708, 3254, 3255, 3258, 3258, 3258, 3258, 3263, 3264, 3378, 3378, 3396, 3397, 3435, 3440, 3442, 3442], "highest_longitudinal_frequency_at_gamma_cm-1": 3443, "frequencies_at_zone_boundary_cm-1": {"q = (0, 0, 1/2)": [-160, -160, -147, -147, 17, 17, 17, 17, 28, 28, 42, 42, 48, 48, 49, 49, 54, 54, 63, 63, 70, 70, 70, 70, 73, 73, 77, 77, 79, 79, 91, 91, 95, 95, 106, 106, 109, 109, 110, 110, 112, 112, 123, 123, 129, 129, 135, 135, 139, 139, 146, 146, 157, 157, 165, 165, 168, 168, 182, 182, 183, 183, 188, 188, 189, 189, 205, 205, 211, 211, 216, 216, 1349, 1349, 1357, 1357, 1454, 1454, 1460, 1460, 1463, 1463, 1467, 1467, 1645, 1645, 1649, 1649, 1702, 1702, 1708, 1708, 3254, 3254, 3258, 3258, 3258, 3258, 3263, 3263, 3378, 3378, 3396, 3396, 3441, 3441, 3443, 3443], "q = (1/2, 0, 0)": [-154, -154, -152, -152, 24, 24, 28, 28, 31, 31, 40, 40, 41, 41, 56, 56, 57, 57, 61, 61, 62, 62, 71, 71, 75, 75, 79, 79, 81, 81, 84, 84, 102, 102, 104, 104, 105, 105, 113, 113, 114, 114, 121, 121, 130, 130, 136, 136, 140, 140, 149, 149, 152, 152, 159, 159, 165, 165, 172, 172, 181, 181, 182, 182, 200, 200, 211, 211, 215, 215, 223, 223, 1353, 1353, 1353, 1353, 1455, 1455, 1460, 1460, 1463, 1463, 1472, 1472, 1647, 1647, 1647, 1647, 1705, 1705, 1706, 1706, 3258, 3258, 3258, 3258, 3260, 3260, 3264, 3264, 3388, 3388, 3393, 3393, 3438, 3438, 3442, 3442], "q = (1/2, 0, 1/2)": [-153, -153, -153, -153, 26, 26, 27, 27, 31, 31, 40, 40, 40, 40, 58, 58, 59, 59, 61, 61, 65, 65, 67, 67, 75, 75, 78, 78, 81, 81, 84, 84, 102, 102, 103, 103, 105, 105, 113, 113, 114, 114, 121, 121, 133, 133, 134, 134, 137, 137, 147, 147, 155, 155, 160, 160, 166, 166, 170, 170, 181, 181, 181, 181, 201, 201, 210, 210, 217, 217, 220, 220, 1353, 1353, 1353, 1353, 1455, 1455, 1461, 1461, 1461, 1461, 1471, 1471, 1647, 1647, 1647, 1647, 1705, 1705, 1706, 1706, 3258, 3258, 3258, 3258, 3261, 3261, 3263, 3263, 3390, 3390, 3391, 3391, 3440, 3440, 3441, 3441], "q = (0, 1/2, 1/2)": [-128, -128, -92, -92, 12, 12, 49, 49, 51, 51, 52, 52, 56, 56, 66, 66, 66, 66, 68, 68, 82, 82, 82, 82, 83, 83, 86, 86, 95, 95, 97, 97, 100, 100, 100, 100, 120, 120, 121, 121, 132, 132, 138, 138, 141, 141, 145, 145, 148, 148, 151, 151, 153, 153, 156, 156, 159, 159, 167, 167, 175, 175, 184, 184, 198, 198, 198, 198, 274, 274, 284, 284, 1366, 1366, 1388, 1388, 1436, 1436, 1438, 1438, 1450, 1450, 1454, 1454, 1660, 1660, 1670, 1670, 1681, 1681, 1685, 1685, 3243, 3243, 3245, 3245, 3287, 3287, 3288, 3288, 3375, 3375, 3377, 3377, 3432, 3432, 3433, 3433], "q = (0, 1/2, 0)": [-128, -128, -92, -92, 14, 14, 48, 48, 52, 52, 53, 53, 55, 55, 64, 64, 65, 65, 70, 70, 81, 81, 82, 82, 84, 84, 86, 86, 96, 96, 96, 96, 98, 98, 103, 103, 118, 118, 123, 123, 131, 131, 138, 138, 141, 141, 145, 145, 148, 148, 151, 151, 154, 154, 157, 157, 158, 158, 166, 166, 176, 176, 184, 184, 197, 197, 198, 198, 274, 274, 283, 283, 1366, 1366, 1388, 1388, 1436, 1436, 1438, 1438, 1450, 1450, 1454, 1454, 1660, 1660, 1670, 1670, 1681, 1681, 1684, 1684, 3243, 3243, 3246, 3246, 3287, 3287, 3288, 3288, 3375, 3375, 3377, 3377, 3432, 3432, 3433, 3433], "q = (1/2, 1/2, 0)": [-111, -111, -111, -111, 47, 47, 47, 47, 54, 54, 54, 54, 65, 65, 65, 65, 66, 66, 66, 66, 78, 78, 78, 78, 82, 82, 82, 82, 92, 92, 92, 92, 103, 103, 103, 103, 126, 126, 126, 126, 133, 133, 133, 133, 144, 144, 144, 144, 148, 148, 148, 148, 151, 151, 151, 151, 167, 167, 167, 167, 174, 174, 174, 174, 197, 197, 197, 197, 278, 278, 278, 278, 1378, 1378, 1378, 1378, 1437, 1437, 1437, 1437, 1452, 1452, 1452, 1452, 1665, 1665, 1665, 1665, 1683, 1683, 1683, 1683, 3244, 3244, 3244, 3244, 3288, 3288, 3288, 3288, 3376, 3376, 3376, 3376, 3432, 3432, 3432, 3432], "q = (1/2, 1/2, 1/2)": [-110, -110, -110, -110, 46, 46, 46, 46, 55, 55, 55, 55, 64, 64, 64, 64, 70, 70, 70, 70, 76, 76, 76, 76, 82, 82, 82, 82, 91, 91, 91, 91, 103, 103, 103, 103, 126, 126, 126, 126, 134, 134, 134, 134, 144, 144, 144, 144, 148, 148, 148, 148, 151, 151, 151, 151, 168, 168, 168, 168, 174, 174, 174, 174, 197, 197, 197, 197, 278, 278, 278, 278, 1378, 1378, 1378, 1378, 1437, 1437, 1437, 1437, 1452, 1452, 1452, 1452, 1665, 1665, 1665, 1665, 1683, 1683, 1683, 1683, 3244, 3244, 3244, 3244, 3288, 3288, 3288, 3288, 3376, 3376, 3376, 3376, 3432, 3432, 3432, 3432]}, "dispersion_cm-1": {"(ζ, 0, 0)": {"ζ = 0": [-159, -159, -150, -146, 0, 0, 0, 26, 28, 40, 40, 42, 43, 48, 48, 49, 52, "…", 3397, 3435, 3440, 3442, 3443], "ζ = 1/4*": [-157, -157, -151, -148, 14, 17, 23, 28, 29, 33, 37, 42, 44, 45, 48, "…", 3396, 3436, 3439, 3442, 3442], "ζ = 1/2": [-154, -154, -152, -152, 24, 24, 28, 28, 31, 31, 40, 40, 41, 41, 56, 56, 57, 57, 61, 61, 62, 62, 71, 71, 75, 75, 79, 79, 81, 81, "…", 3264, 3264, 3388, 3388, 3393, 3393, 3438, 3438, 3442, 3442]}, "(0, ζ, 0)": {"ζ = 0": [-159, -158, -150, -146, 0, 0, 0, 26, 28, 40, 40, 42, 43, 48, 48, 49, 52, "…", 3397, 3435, 3440, 3442, 3442], "ζ = 1/4*": [-141, -138, -129, -128, 18, 29, 34, 36, 38, 43, 48, 51, 52, 55, 58, "…", 3386, 3434, 3436, 3436, 3436], "ζ = 1/2": [-128, -128, -92, -92, 14, 14, 49, 49, 52, 52, 53, 53, 55, 55, 64, 64, 65, 65, 70, 70, 81, 81, 82, 82, 84, 84, 86, 86, 96, 96, "…", 3288, 3288, 3375, 3375, 3377, 3377, 3432, 3432, 3433, 3433]}, "(0, 0, ζ)": {"ζ = 0": [-159, -159, -150, -146, 0, 0, 0, 26, 28, 40, 40, 42, 43, 48, 48, 49, 52, "…", 3397, 3440, 3442, 3442, 3443], "ζ = 1/4*": [-160, -159, -149, -146, 9, 9, 15, 23, 25, 37, 41, 42, 45, 48, 48, 51, "…", 3397, 3440, 3441, 3443, 3443], "ζ = 5/12*": [-160, -160, -147, -147, 14, 14, 19, 20, 24, 31, 42, 42, 47, 48, 48, "…", 3396, 3440, 3441, 3443, 3443], "ζ = 1/2": [-160, -160, -147, -147, 17, 17, 17, 17, 28, 28, 42, 42, 48, 48, 49, 49, 54, 54, 63, 63, 70, 70, 70, 70, 73, 73, 77, 77, 79, 79, "…", 3263, 3263, 3378, 3378, 3396, 3396, 3441, 3441, 3443, 3443]}}, "density_of_states": {"bin_width_cm-1": 200, "percent_of_modes": [57, 6, 0, 0, 0, 0, 4, 7, 7, 0, 0, 0, 0, 0, 0, 0, 11, 4], "percent_imaginary": 3.7}, "mean_frequency_cm-1": null, "zero_point_energy_meV_per_atom": null, "vibrational_entropy_J_per_K_mol_atoms": null, "isochoric_heat_capacity_J_per_K_mol_atoms": null}, "ground_state": {"method": "r²SCAN+rVV10", "program": "our DFT code", "energy_above_hull_meV_per_atom": 0, "magnetic_order": "none"}, "notes_on_the_results": {"notes": ["There are imaginary modes at 8 of the 8 wavevectors that were calculated. The lowest calculated mode is 160i cm⁻¹ at q = (0, 0, 1/2). It has 99% of its kinetic energy on H. H moves furthest. So the crystal would distort at 0 K, unless zero-point motion prevents it. Heat can make such a structure stable, which harmonic phonons can't show.", "The sums over the modes don't count as values, since they need every mode to be real. With every imaginary mode, which is 3.7% of all, taken as a real one of the same size, the sums over the zone give a mean frequency of 856 cm⁻¹, a zero-point energy of 159.3 meV per atom, and at 298 K an entropy of 28.3 and a heat capacity of 16.3 J/(K·mol of atoms). The lowest gap in the spectrum runs from 284 to 1349 cm⁻¹."]}, "run_times": {"this_property": ["Our DFT code, r²SCAN+rVV10 single point, 146 runs: from 15 s (36 atoms, 48 k-points) to 73 s (72 atoms, 24 k-points) on 16 vCPUs, summing to 97 min.", "Our DFT code, r²SCAN DFPT permittivity and Born charges with their ground state (36 atoms, 16 k-points, further k-points of its own for the field's response): 36 s on 16 vCPUs (AMD EPYC).", "phonopy, phonon spectrum and thermal properties from given force constants (36 atoms): 8 s on 4 vCPUs (AMD EPYC).", "phonopy, phonon density of states from given force constants (36 atoms): 3 s on 4 vCPUs (AMD EPYC).", "phonopy, phonon dispersion from given force constants (36 atoms): 2 s on 4 vCPUs (AMD EPYC).", "Together these used 26 vCPU-hours."]}}